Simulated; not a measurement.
{"formula": "Hf6NiIr5", "space_group": "Immm", "property": "electric field gradients and quadrupole couplings", "method": {"name": "r²SCAN", "program": "our DFT code", "known_error": "These runs use's own PAW data, which differ from the ground state's."}, "notes": ["The gradients are for atoms at rest. Vzz is the tensor's principal value of largest size. A coupling is the size of eQVzz/h, for the isotope's tabulated quadrupole moment Q (Stone, IAEA, INDC(NDS)-0833, 2021). A site's number counts its element's sites in the structure's order.", "Spin–orbit coupling is left out, which can move the gradients at and beside Hf and Ir. In our tests it moved some heavy elements' by next to nothing, and Bi's in Bi₂Se₃ by over half."], "caution": "Some of these results are doubtful; see the notes after them.", "values": {"sites": {"Hf1": {"Vzz_1e21_V_per_m2": 4.0, "asymmetry": 0.95, "isotope": "177Hf", "quadrupole_coupling_size_MHz": 326, "highest_NQR_line_MHz": 63.2}, "Hf2": {"Vzz_1e21_V_per_m2": 4.04, "asymmetry": 0.63, "isotope": "177Hf", "quadrupole_coupling_size_MHz": 329, "highest_NQR_line_MHz": 67.5}, "Ni": {"Vzz_1e21_V_per_m2": -1.27, "asymmetry": 0.2, "isotope": "61Ni", "quadrupole_coupling_size_MHz": 4.96, "highest_NQR_line_MHz": 2.5}, "Ir1": {"Vzz_1e21_V_per_m2": -6.72, "asymmetry": 0.24, "Vzz_axis": "along b", "isotope": "191Ir", "quadrupole_coupling_size_MHz": 133, "highest_NQR_line_MHz": 66.9}, "Ir2": {"Vzz_1e21_V_per_m2": 9.53, "asymmetry": 0.04, "Vzz_axis": "along b", "isotope": "191Ir", "quadrupole_coupling_size_MHz": 188, "highest_NQR_line_MHz": 94.0}, "Ir3": {"Vzz_1e21_V_per_m2": 3.86, "asymmetry": 0.28, "Vzz_axis": "along b", "isotope": "191Ir", "quadrupole_coupling_size_MHz": 76.2, "highest_NQR_line_MHz": 38.6}}}, "structure": {"cell": {"a": 4.514, "b": 6.683, "c": 13.652}, "sites": [["Hf", "4g", 0, 0.2393, 0], ["Hf", "8l", 0, 0.257, 0.3359], ["Ni", "2b", 0, 0.5, 0.5], ["Ir", "2c", 0.5, 0.5, 0], ["Ir", "4i", 0, 0, 0.1787], ["Ir", "4j", 0.5, 0, 0.3408]], "relaxed_in": "r²SCAN", "starting_structure": "a calculated one from the Alexandria database"}, "ground_state": {"method": "r²SCAN", "program": "our DFT code", "energy_above_hull_meV_per_atom": 81, "magnetic_order": "none"}, "notes_on_the_results": {"notes": ["By Löwdin's projections in our DFT code, Ir1's d orbitals hold 7.96 electrons, and dxy + dx²−y² − (dxz + dyz)/2 − dz² is −0.05, with z along the axis of Vzz; Ir2's d orbitals hold 7.99 electrons, and dxy + dx²−y² − (dxz + dyz)/2 − dz² is −0.03, with z along the axis of Vzz; Ir3's d orbitals hold 7.99 electrons, and dxy + dx²−y² − (dxz + dyz)/2 − dz² is −0.07, with z along the axis of Vzz. These counts move charge from anions to cations, so they compare only between sites with like neighbours, and to about 0.03 electron. A positive imbalance makes Vzz more positive, but uneven p orbitals, which aren't counted, often outweigh it.", "The gradient at Ir1, Ir2 and Ir3 is less sure than the known error says.", "The gradient at Ni is less sure than the known error says. In our repeats of gradients over 0.3 × 10²¹ V/m² that passed our other checks, our DFT code's and VASP's sizes differed by over a quarter at 17 of 48 sites of Ni, against 4% of the sites of most other elements.", "At Hf1, Hf2 and Ni, a coarser mesh of k-points may change the gradient by up to a quarter, or by 0.04 × 10²¹ V/m² where it is small.", "Where the asymmetry is near 1, Vzz's sign and axis say little."]}, "run_times": {"this_property": ["Our DFT code, r²SCAN single point with electric field gradients (12 atoms, 960 k-points): 68 s on 4 vCPUs (Intel Xeon).", "Our DFT code, r²SCAN single point with electric field gradients on a coarser k-mesh as a check (12 atoms, 432 k-points): 87 s on 4 vCPUs (Intel Xeon).", "Our DFT code, r²SCAN single point (12 atoms, 432 k-points): 99 s on 4 vCPUs (Intel Xeon).", "Together these used 17 vCPU-minutes."]}}